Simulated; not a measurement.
{"formula": "Cs3La2ScSe6", "space_group": "C2/m", "property": "effective masses", "method": {"name": "r²SCAN+rVV10 without spin–orbit coupling or phonons, as the bare bands' conductivity masses, averaged over each edge's carriers at 300 K", "program": "The DFT code and BoltzTraP2 26.3.1", "known_error": "In our tests against HSE06 with spin–orbit coupling, r²SCAN's mean masses were 8% off for the electrons of 12 semiconductors and 13% off for the holes of nine, which were mostly too light."}, "notes": ["A carrier's mass is the harmonic mean over directions.", "The distance to the next band is the least at one k-point, among the states within 0.1 eV of the edge.", "Coordinates of k are in the reciprocal axes of the conventional cell.", "The remaining notes are on the crystal's structure and ground state.", "The gap in r²SCAN+rVV10 is typically 20 to 30% too narrow, by our tests."], "values": {"electron_mass_mₑ": 0.62, "electron_masses_by_direction_mₑ": {"along b": 0.58, "normal to the bc plane": 0.59, "along c": 0.71}, "electron_density_of_states_mass_mₑ": 1.3, "effective_density_of_conduction_states_at_300_K_per_cm3": 3.9e+19, "conduction_bottom_at": "zone-boundary point k = (0, 1, 0)", "distance_to_the_next_conduction_band_eV": 0.24, "hole_mass_mₑ": 1.1, "hole_masses_by_direction_mₑ": {"along a": 0.78, "along b": 0.83, "normal to the ab plane": 4.3}, "hole_density_of_states_mass_mₑ": 1.8, "effective_density_of_valence_states_at_300_K_per_cm3": 6.1e+19, "valence_top_at": "Γ", "distance_to_the_next_valence_band_eV": 0.0}, "structure": {"cell": {"a": 7.469, "b": 12.929, "c": 8.66, "beta": 106.73}, "sites": [["Cs", "2a", 0, 0, 0], ["Cs", "4g", 0, 0.3279, 0], ["La", "4h", 0, 0.1663, 0.5], ["Sc", "2d", 0, 0.5, 0.5], ["Se", "4i", 0.2533, 0, 0.6897], ["Se", "8j", 0.2173, 0.3451, 0.6869]], "relaxed_in": "r²SCAN+rVV10", "starting_structure": "a calculated one from the Alexandria database"}, "ground_state": {"method": "r²SCAN+rVV10", "program": "dft", "energy_above_hull_meV_per_atom": 23, "magnetic_order": "none"}, "run_times": {"this_property": ["r²SCAN+rVV10 single point with band energies, 6 runs (12 atoms, 3×3×3 k-mesh): from 10 s (bands at 53 k-points) to 46 s (bands at 320 k-points) on 16 vCPUs (Intel Xeon), summing to 2.8 min.", "BoltzTraP2, band interpolation and Boltzmann transport (12 atoms, 8 bands, 622 irreducible k-points): 27 s on 4 vCPUs (Intel Xeon).", "Together these used 47 vCPU-minutes."]}}